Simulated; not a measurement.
{"formula": "LiNbO3", "space_group": "R3c", "property": "point defect", "of": {"defect": "Sn on Nb's site"}, "method": {"name": "HSE06 supercell at one k-point, with the atoms relaxed from where r²SCAN left them after a search in PBEsol, and corrected for its size, with r²SCAN's changes of energy in a larger supercell of 190 atoms", "program": "VASP 6.6.1, with our DFT code for the band gap and the permittivities, and pydefect 0.10.1 for the correction", "known_error": "Only two deep acceptors' levels were checked, which were 0.06 and 0.13 eV deeper than measured; it binds localised holes less deeply than our study in r²SCAN, by up to 2 eV in the widest gaps; those tests had no larger supercell and no relaxation in the hybrid. This method failed a later check on impurities of many sorts, though it would have passed without the cases in Ge. It missed 11 of 52 measured levels, and we allowed at most a fifth. With each missed one put at a band edge, it was off by 17% of the gap on average, and a guess of mid-gap by 24%. That leaves out 54 more, which it hadn't settled or hadn't been run for. Of the 33 in hosts other than Ge it missed 2, and was off by 9%, against that guess's 24%."}, "notes": ["Charges from +3 to −1 were calculated, in a supercell of 80 atoms whose images lie 10.3 Å apart. There, at one mean-value k-point, away from Γ, VASP relaxed 34 defect structures with PBEsol, and then, with r²SCAN, the best at each charge that the defect held. A relaxation stops, often at its first step in the second functional, once it is predicted to gain under 4 meV more in the first or 8 meV in the second, and that gain is counted. One that runs out of steps may have up to 50 meV left. The size correction (after Kumagai and Oba) uses a static permittivity of 24 to 39 by axis.", "No charge more negative than −1 was calculated, so any level at which this Sn takes electrons into its own s shell is missing. This Sn has no valence electron left to give once the defect's charge is −1, so at +3 the further holes are on the host's atoms. Only the nearest neighbours are listed, so longer bonds may be left out.", "In such a compound of Nb, HSE06's gap may be too wide as well as too narrow, and the levels' depths err with it.", "The remaining notes are on the crystal's structure and ground state.", "In a wide-gap oxide of Ti, V, Nb, Ta, Mo or W, the gap in r²SCAN is typically 0 to 15% below the measured edge of absorption, by our tests."], "caution": "Some of these results are doubtful; see the notes after them.", "values": {"host_band_gap_eV": 5.12, "stable_charges": [3, -1], "further_charges_may_be_stable": true, "transition_levels": [{"charges": "+3/-1", "above_valence_band_eV": 1.17, "below_conduction_band_eV": 3.96}]}, "structure": {"cell": {"a": 5.137, "c": 13.885}, "sites": [["Li", "6a", 0, 0, 0], ["Nb", "6a", 0, 0, 0.2178], ["O", "18b", 0.0448, 0.3436, 0.2808]], "relaxed_in": "r²SCAN", "starting_structure": "a measured one from the Crystallography Open Database"}, "ground_state": {"method": "r²SCAN", "program": "our DFT code", "energy_above_hull_meV_per_atom": 0, "magnetic_order": "none"}, "notes_on_the_results": {"notes": ["VASP then relaxed the perfect cell and six of the defect's structures in HSE06, on the same lattice. The perfect cell's atoms moved by up to 0.03 Å, which gained 0.18 eV, and the defect's structures were given the same moves beforehand. The valence-band top is the perfect cell's highest level, moved by r²SCAN's step from its k-point to the true top. The gap of 5.12 eV is HSE06's by our DFT code on r²SCAN's structure, plus the 0.09 eV by which relaxing widened it at the cell's k-point.", "With r²SCAN, VASP also relaxed the states that are stable or nearly so in a larger supercell, of 190 atoms whose images lie 13.7 Å apart, and corrected them likewise. That changed their energies by +0.12 eV at +3, +0.09 eV at +2, +0.06 eV at +1, −0.02 eV at 0 and +0.01 eV at −1. HSE06 wasn't run in that cell, and its energies at those charges are given the same changes.", "As the Fermi level rises through the gap, the defect's charge goes from +3 to −1. (+3/−1) lies 1.17 eV above the valence-band top and 3.96 eV below the conduction-band bottom. It takes more than one electron at once (negative U), and there the charge +2 lies 0.35 eV higher, +1 lies 0.39 eV higher and 0 lies 0.14 eV higher.", "Counting from the valence-band top, the study from r²SCAN's energies, in HSE06's gap of 5.03 eV on r²SCAN's structure, has (+3/0) at 0.96 eV; (0/−1) at 1.22 eV. That study's energy at a charge of 0 isn't plain r²SCAN's, whose self-interaction tends to spread a carrier. The trapped hole's energy is taken from its orbital, as calculated in the same structure without that carrier.", "At a charge of −1, it has 6 O at 2.01 to 2.11 Å, where Nb had 6 O at 1.86 to 2.14 Å. At a charge of +3, it has 5 O at 1.92 to 2.09 Å, where Nb had 6 O at 1.86 to 2.14 Å (of which 1 O is now 2.64 Å away), and lies 0.3 Å off the site, and one O atom has moved 1.6 Å off its site, and two O have formed a bond of 1.42 Å.", "At a charge of +1 it can rearrange, but the best such structure that was found misses being stable by 0.39 eV where it comes nearest: it has 6 O at 1.94 to 2.17 Å, where Nb had 6 O at 1.86 to 2.14 Å, and lies 0.3 Å off the site, and one O atom has moved 0.9 Å off its site, and two O have formed a bond of 1.51 Å.", "The defect's own relaxation in HSE06 gained 0.08 eV at +3, 0.08 eV at +2, 0.04 eV at +1, 0.31 eV at 0 and 0.01 eV at −1. With self-interaction taken out, the study in r²SCAN traps a hole 1.22 eV from the valence-band top, at a charge of 0. Methods can differ by half an eV or more on such a carrier, even on one structure.", "The following capture's numbers are only for information, and aren't settled, since one of its two states isn't counted as stable. At a charge of 0 the defect can capture an electron from the conduction-band bottom, which frees 4.10 eV. The atoms then move, by 2.8 amu^½ Å in mass-weighted distance, and give 1.52 eV to phonons, so the emission peaks at 2.58 eV. Of that relaxation, 0.38 eV is the correction for the cell's size, mostly for the ions' polarisation beyond it. The motion and its forces are only those within the cell. By the forces that set off that motion, the phonons' mean energy is 55 meV, and so the Huang–Rhys factor is 28. That makes the band 0.68 eV wide at half its height in the cold, and 0.77 eV at 300 K. The two states' parabolas cross 1.1 eV up, which is the classical barrier to capture without light. Any error in HSE06's gap passes into these energies. This capture is at the level (0/−1), 1.03 eV above the valence-band top and 4.10 eV below the conduction-band bottom. That isn't among the levels above, since the state at a charge of 0 misses being stable by 0.14 eV where it comes nearest. In that state, with one unpaired electron and 80% of the atoms' spin on one O, it has 6 O at 1.99 to 2.11 Å, where Nb had 6 O at 1.86 to 2.14 Å.", "The functionals r²SCAN, HSE06 and DD-RSH-CAM agree that this defect can turn positive (a donor level) or negative (an acceptor level), but not on its charges: in r²SCAN and DD-RSH-CAM it is stable at a charge of +3, 0 and −1; in HSE06 at +3 and −1. A level counts here however deep it is, and needn't dope the crystal. Further charges may be stable in each. Of the levels that can be compared, (+3/0) differs most: r²SCAN and DD-RSH-CAM put it 19% and 31% of the way up their gaps, and differ by 12% of the gap. These results aren't independent: each hybrid starts from r²SCAN's structures and spins and tries no other charge, and r²SCAN takes HSE06's band edges."]}, "run_times": {"this_property": ["Our DFT code, r²SCAN single point (10 atoms, 108 k-points): 6 s on 4 vCPUs (AMD EPYC).", "Our DFT code, HSE06 single point with band energies (10 atoms, 4×4×4 k-mesh, bands at 5 k-points): 23 s on 16 vCPUs (AMD EPYC).", "Our DFT code, r²SCAN single point with band energies (10 atoms, 6×6×6 k-mesh, bands at 4 k-points): 8 s on 4 vCPUs (AMD EPYC).", "Our DFT code, r²SCAN DFPT Γ-point phonons, permittivity and Born charges with their ground state (10 atoms, 108 k-points, further k-points of its own for the field's response): 26 s on 4 vCPUs (AMD EPYC 9R45).", "pydefect, finite-size charge corrections, 52 runs: 2 to 3 s each on 4 vCPUs, summing to 1.9 min.", "Its runs, timed or not, include those on the perfect crystal, and the semilocal search for the defect's structures."]}}